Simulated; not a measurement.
{"formula": "CoP2", "space_group": "P2_1/c", "property": "relaxed structure and ground state", "method": {"name": "optB86b-vdW", "program": "VASP 6.6.1", "in_general": "The crystal is relaxed with density functional theory in VASP, a plane-wave PAW code, using optB86b-vdW, a nonlocal van der Waals functional, with spin. DFT starts from a learned potential's guess (PET-MAD or PET-OMat) where that lies near the starting structure, and from the starting structure too where the guess goes far. A few collinear magnetic orders are tried wherever a moment survives, and the relaxation keeps the starting symmetry unless such an order lowers it. All this is at 0 K, for perfectly ordered crystals, without zero-point energy, spin–orbit coupling or a Hubbard U. VASP gives the energies, forces and stresses, and our own optimiser moves the atoms and the cell, with the stress corrected for the finite cutoff."}, "structure": {"cell": {"a": 5.529, "b": 5.532, "c": 5.601, "beta": 114.5}, "sites": [["Co", "4e", 0.228, 0.0013, 0.2118], ["P", "4e", 0.1608, 0.1291, 0.8183], ["P", "4e", 0.3426, 0.6276, 0.1319]], "relaxed_in": "optB86b-vdW", "starting_structure": "a measured one from the Crystallography Open Database", "before_relaxation": {"space_group": "P2_1/c", "cell": {"a": 5.551, "b": 5.549, "c": 5.614, "beta": 114.71}, "sites": [["Co", "4e", 0.2292, 0.0012, 0.2141], ["P", "4e", 0.1617, 0.1279, 0.818], ["P", "4e", 0.341, 0.6267, 0.1352]]}}, "values": {"volume_Å3_per_atom": 12.99, "density_g_per_cm3": 5.15, "formation_energy_eV_per_atom": -0.595, "band_gap_eV": 0.47, "least_direct_gap_eV": 0.47, "magnetic_order": "none"}, "measured": ["Measured at an unlisted temperature: a = 5.551 Å, b = 5.549 Å, c = 5.614 Å and β = 114.71° (Jeitschko et al., Journal of Solid State Chemistry 52, 320, 1984; COD 1536136). The relaxed volume is 0.8% smaller. In the measured cell, the relaxed fractional coordinates put every atom within 0.03 Å of its measured place."], "notes_on_the_results": {"notes": ["Relaxed CoP₂: space group P2_1/c, 12 atoms in the primitive cell, 12.99 Å³ per atom, 5.15 g/cm³", "Neighbours: Co has 6 P at 2.19 to 2.28 Å and 1 Co at 2.65 Å [CoP₆ octahedron, angles 80 to 106°]. P1 has 3 Co (1 at 2.19, 1 at 2.20 and 1 at 2.21 Å) and 1 P at 2.23 Å. P2 has 1 P at 2.23 Å and 3 Co (1 at 2.26, 1 at 2.27 and 1 at 2.28 Å).", "Formation energy: −0.595 eV per atom, from ferromagnetic hcp Co (space group P6_3/mmc) and black P (space group Cmce; measured enthalpies start from red P or else from white P, which lies higher).", "Magnetism: no moments survive from a start with parallel spins.", "Band gap (optB86b-vdW): 0.47 eV, direct, at the zone-boundary point k = (0.5, 0, 0). The conduction bands are as low at a point near k = (0.18, 0.42, 0.23), to within 0.01 eV. Here k is in the reciprocal axes of the conventional cell."]}, "run_times": {"this_calculation": ["The learned potential PET-OMat, first guess at the structure, which DFT may not use (12 atoms): 7 s on 4 vCPUs (Intel Xeon).", "VASP, optB86b-vdW single point, 2 runs (12 atoms): 56 s (36 k-points, spin-polarised, light settings) and 1.9 min (128 k-points) on 16 vCPUs.", "The learned potential PET-OMat, finite-difference Hessian to precondition DFT's relaxation (12 atoms): 9 s on 4 vCPUs (Intel Xeon).", "VASP, optB86b-vdW relaxation (12 atoms, 72 k-points, 4 steps): 2.8 min on 16 vCPUs (AMD EPYC).", "VASP, optB86b-vdW single point with band energies (12 atoms, 128 k-points, bands at 337 k-points): 6.0 min on 16 vCPUs (AMD EPYC).", "Together these used 3.1 vCPU-hours."]}}